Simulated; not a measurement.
{"material": "HfMo₂ on Ge(110)", "family": "metallic compounds on silicon and germanium", "design": {"semiconductor": "Ge", "face": "(110)", "contact": "HfMo2"}, "name": "HfMo₂ on Ge(110)", "semiconductor": "Ge", "semiconductor_face": "(110)", "contact": "HfMo2", "contact_structure": "relaxed from COD 1522747", "contact_space_group": "Fd-3m", "spin": "none, so any magnetic order is left out", "terminating_element": null, "segregated_element": null, "method": "Periodic cells of alternating semiconductor and contact, each with two interfaces and its own orientation of the contact, which takes the strain. The learned potential PET-MAD chose each cell's endings and arrangement. Our DFT code then relaxed all but the semiconductor's middle in r²SCAN (PAW, 480 eV). A barrier joins r²SCAN's Fermi level to the bulk's HSE06 band edges through the electrostatic potential in that middle, with spin–orbit coupling in the valence edge. It and the interface energy are means of the cell's two interfaces. The interface energy is against the bulk semiconductor and the strained contact, whose strain energy is the learned potential's, at the chemical potentials given, which are in the middle of any range that is left free, and against the pure element for any added atoms. That with no reservoir has each cell at the potentials that favour it least, of those that the two crystals allow. A relaxation has settled once its forces are under 0.12 eV/Å and the next step promises under 0.03 eV, or once they are under 0.35 eV/Å and two steps have gained under 0.03 eV.", "check_against_measurements": {"summary": "This method failed its comparison with measurements on such contacts. Against published barriers of 12 compound contacts on Si and Ge, half of them sputtered nitrides and most with one reading, it was 0.30 eV off (root mean square). The difference between two contacts was 0.36 eV off, which is worse than the 0.26 eV of predicting none, and had the right sign in only 7 of 18 pairs that differ by 0.2 eV or more. Three of the nitrides, including the worst miss, had an amorphous layer at the interface, which the calculation lacks, but it fails without them too. SiGe and interface energies are unchecked. So these values are this method's, and aren't known to be a real contact's.", "properties": {}}, "known_limit": "In the comparison with measurements, six of the seven contacts on Ge whose electron barriers were calculated under 0.35 eV measure 0.49 to 0.60 eV. So a low calculated electron barrier on Ge, or a high one for holes, is probably not a real contact's.", "notes": ["every interface is clean and at 0 K; the search lets the outer 3 to 4 Å of each crystal mix, which for a reactive metal can take up most or all of the contact, as that may be only 11 Å thick", "the search is short and can miss the lowest arrangement, and the barriers have no image lowering or band bending", "the k-mesh is shifted to leave out the zone's centre, so states at a band's very edge aren't sampled; a negative barrier means that the Fermi level lies in the band, and its size is rough", "VASP supplied the band edges' small steps from the k-mesh to the true extrema, and the spin–orbit shift"], "caution": "Some of these results are doubtful; see the notes after them.", "electron_barrier_eV": 0.31, "hole_barrier_eV": 0.34, "hse06_band_gap_eV": 0.65, "interface_energy_J_per_m2": 0.32, "interface_energy_with_no_reservoir_J_per_m2": 0.47, "values_are": "means over the cells", "cells_without_a_result": 0, "barrier_standard_error_eV": 0.11, "barrier_standard_error_is": "from these cells' scatter", "chemical_potentials_against_the_elements_eV": {"Ge": 0.0, "Hf": -0.25, "Mo": -0.13}, "cells": [{"contact_face": "(100)", "contact_strains_percent": [6.3, 0.3], "area_angstrom2": 91.1, "formula": "Ge104Hf28Mo42", "electron_barrier_eV": 0.43, "hole_barrier_eV": 0.23, "interface_energy_J_per_m2": 0.33, "depth_of_the_deepest_atom_whose_bonding_differs_from_the_bulks_angstrom": 3.9, "k_mesh": [4, 2, 1], "largest_force_eV_per_angstrom": 0.075, "relaxation_settled": true, "thickest_mixed_layer_angstrom": 2.3, "contact_atoms": 70, "contact_atoms_over_3.6_angstrom_from_the_semiconductors": 42, "structure_from_the_learned_potential": {"lattice_angstrom": [[-8.027, 0.0, 0.0], [-4.013, -11.351, 0.0], [-0.575, 3.575, 39.422]], "species": ["Mo", "Mo", "Mo", "Mo", "Mo", "Mo", "Hf", "Hf", "Hf", "Mo", "Mo", "Mo", "Mo", "Mo", "Mo", "Hf", "Hf", "Hf", "Ge", "Ge", "Ge", "Ge", "Ge", "Ge", "Ge", "Ge", "Hf", "Ge", "Ge", "Hf", "Ge", "Ge", "Ge", "Ge", "Ge", "Ge", "Ge", "Ge", "Ge", "Ge", "Ge", "Ge", "Ge", "Ge", "Ge", "Ge", "Ge", "Ge", "Ge", "Ge", "Ge", "Ge", "Ge", "Ge", "Ge", "Ge", "Ge", "Ge", "Ge", "Ge", "Ge", "Ge", "Ge", "Ge", "Ge", "Ge", "Ge", "Ge", "Ge", "Ge", "Ge", "Ge", "Ge", "Ge", "Ge", "Ge", "Ge", "Ge", "Ge", "Ge", "Ge", "Ge", "Ge", "Ge", "Ge", "Ge", "Ge", "Ge", "Ge", "Ge", "Ge", "Ge", "Ge", "Ge", "Ge", "Ge", "Ge", "Ge", "Ge", "Ge", "Ge", "Ge", "Ge", "Ge", "Ge", "Ge", "Ge", "Ge", "Ge", "Ge", "Ge", "Ge", "Ge", "Ge", "Ge", "Ge", "Hf", "Ge", "Ge", "Hf", "Ge", "Ge", "Ge", "Ge", "Ge", "Ge", "Hf", "Hf", "Hf", "Mo", "Mo", "Mo", "Mo", "Mo", "Mo", "Hf", "Hf", "Hf", "Mo", "Mo", "Mo", "Mo", "Mo", "Mo", "Hf", "Hf", "Hf", "Mo", "Mo", "Mo", "Mo", "Mo", "Mo", "Hf", "Hf", "Hf", "Mo", "Mo", "Mo", "Mo", "Mo", "Mo", "Hf", "Hf", "Hf", "Mo", "Mo", "Mo", "Mo", "Mo", "Mo", "Hf", "Hf", "Hf"], "cartesian_positions_angstrom": [[-5.602, -6.107, -16.205], [-7.715, -4.1, -16.179], [-3.581, -7.982, -16.137], [-1.679, -2.236, -16.083], [-9.618, -9.862, -16.059], [-3.668, -0.374, -16.036], [-2.636, -5.108, -15.346], [-6.607, -8.914, -15.238], [-6.681, -1.291, -15.18], [-5.718, -4.134, -14.498], [-7.617, -6.033, -14.44], [-9.484, -7.982, -14.291], [-3.763, -2.222, -14.233], [-3.618, -9.884, -14.204], [-1.616, -0.308, -14.196], [-4.522, -7.073, -13.472], [-8.755, -3.239, -13.392], [-8.644, -10.762, -13.292], [-3.753, -4.435, -12.898], [-9.641, -5.903, -12.821], [-5.695, -9.589, -12.551], [-7.59, -0.545, -12.504], [-7.333, -7.758, -12.616], [-5.908, -2.387, -12.53], [-2.555, -1.271, -12.094], [-10.594, -8.718, -12.102], [-6.423, -5.101, -11.912], [-1.5, -4.487, -10.685], [-3.718, -6.136, -10.673], [-3.876, -3.003, -10.607], [-7.983, -11.336, -10.193], [-5.906, -9.998, -10.074], [-7.931, -0.074, -10.052], [-10.031, -9.893, -10.002], [-7.779, -6.03, -9.859], [-5.593, -4.776, -9.336], [-2.073, -2.971, -8.208], [-3.968, -1.348, -8.056], [-4.106, -6.941, -8.166], [-8.089, -1.497, -8.064], [-5.974, -8.549, -8.054], [-10.141, -8.487, -7.996], [-5.982, -2.766, -7.972], [-8.051, -7.27, -7.867], [-10.033, -9.932, -6.02], [-6.02, -9.932, -6.02], [-6.02, -4.257, -6.02], [-2.007, -4.257, -6.02], [-8.027, -5.676, -6.02], [-4.013, -5.676, -6.02], [-8.027, -11.351, -6.02], [-4.013, -11.351, -6.02], [-8.027, -7.095, -4.013], [-4.013, -7.095, -4.013], [-4.013, -1.419, -4.013], [-8.027, -1.419, -4.013], [-6.02, -2.838, -4.013], [-2.007, -2.838, -4.013], [-6.02, -8.514, -4.013], [-10.033, -8.514, -4.013], [-6.02, -4.257, -2.007], [-2.007, -4.257, -2.007], [-6.02, -9.932, -2.007], [-10.033, -9.932, -2.007], [-8.027, -11.351, -2.007], [-4.013, -11.351, -2.007], [-4.013, -5.676, -2.007], [-8.027, -5.676, -2.007], [-4.013, -1.419, 0.0], [-8.027, -1.419, 0.0], [-4.013, -7.095, 0.0], [-8.027, -7.095, 0.0], [-6.02, -8.514, 0.0], [-10.033, -8.514, 0.0], [-2.007, -2.838, 0.0], [-6.02, -2.838, 0.0], [-6.02, -9.932, 2.007], [-10.033, -9.932, 2.007], [-2.007, -4.257, 2.007], [-6.02, -4.257, 2.007], [-4.013, -5.676, 2.007], [-8.027, -5.676, 2.007], [-4.013, -11.351, 2.007], [-8.027, -11.351, 2.007], [-4.013, -7.095, 4.013], [-8.027, -7.095, 4.013], [-8.027, -1.419, 4.013], [-4.013, -1.419, 4.013], [-2.007, -2.838, 4.013], [-6.02, -2.838, 4.013], [-10.033, -8.514, 4.013], [-6.02, -8.514, 4.013], [-2.007, -4.257, 6.02], [-6.02, -4.257, 6.02], [-10.033, -9.932, 6.02], [-6.02, -9.932, 6.02], [-4.013, -11.351, 6.02], [-8.027, -11.351, 6.02], [-8.027, -5.676, 6.02], [-4.013, -5.676, 6.02], [-5.979, -2.742, 7.943], [-2.035, -2.838, 8.009], [-3.94, -1.349, 8.056], [-8.076, -7.072, 8.008], [-8.068, -1.444, 8.075], [-10.034, -8.567, 8.061], [-3.976, -7.1, 8.038], [-6.034, -8.464, 8.079], [-5.934, -4.278, 9.834], [-9.955, -10.342, 9.9], [-8.166, -5.583, 9.986], [-7.7, -11.216, 10.062], [-2.097, -4.039, 10.152], [-3.956, -5.728, 10.148], [-7.545, -0.821, 10.397], [-6.344, -9.043, 10.502], [-3.448, -8.396, 10.923], [-5.077, -10.832, 11.83], [-9.14, -7.226, 11.939], [-6.384, -6.276, 11.922], [-5.341, -3.526, 12.077], [-2.034, -2.678, 12.356], [-4.23, -0.504, 12.419], [-10.006, -10.08, 12.588], [-8.199, -4.297, 12.702], [-4.62, -7.804, 13.083], [-7.172, -1.565, 13.194], [-3.252, -5.337, 13.286], [-7.202, -9.096, 13.365], [-2.142, -0.586, 14.008], [-4.102, -2.479, 14.072], [-10.291, -8.114, 14.216], [-4.132, -10.068, 14.14], [-8.271, -6.304, 14.279], [-6.242, -4.399, 14.329], [-9.186, -11.007, 15.101], [-1.209, -3.425, 15.13], [-5.352, -7.129, 15.377], [-0.172, -0.604, 15.961], [-4.206, -4.357, 16.014], [-6.214, -2.448, 15.986], [-2.243, -6.244, 16.052], [-6.2, -10.075, 16.018], [-8.23, -8.195, 16.053], [-3.212, -9.105, 16.922], [-7.274, -5.286, 16.998], [-3.192, -1.522, 16.886], [-8.238, -2.454, 17.817], [-8.231, -10.064, 17.815], [-4.202, -6.243, 17.894], [-6.217, -0.584, 17.794], [-6.241, -8.187, 17.9], [-2.217, -4.347, 17.83], [-5.217, -10.995, 18.744], [-9.245, -7.214, 18.782], [-5.214, -3.403, 18.752], [-2.208, -2.466, 19.645], [-10.234, -10.048, 19.656], [-6.222, -6.267, 19.685], [-4.216, -0.582, 19.65], [-4.212, -8.164, 19.682], [-8.231, -4.366, 19.666], [-7.239, -9.098, 20.588], [-3.198, -5.321, 20.577], [-7.222, -1.516, 20.54], [-4.202, -2.494, 21.459], [-4.226, -10.015, 21.495], [-8.23, -6.282, 21.516], [-2.217, -0.553, 21.472], [-10.243, -8.142, 21.536], [-6.21, -4.39, 21.482], [-9.249, -10.968, 22.386], [-5.217, -7.212, 22.419], [-1.183, -3.43, 22.354]]}, "structure_relaxed_in_r2scan": {"lattice_angstrom": [[-8.027, 0.0, 0.0], [-4.013, -11.351, 0.0], [-0.549, 3.542, 39.448]], "species": ["Mo", "Mo", "Mo", "Mo", "Mo", "Mo", "Hf", "Hf", "Hf", "Mo", "Mo", "Mo", "Mo", "Mo", "Mo", "Hf", "Hf", "Hf", "Ge", "Ge", "Ge", "Ge", "Ge", "Ge", "Ge", "Ge", "Hf", "Ge", "Ge", "Hf", "Ge", "Ge", "Ge", "Ge", "Ge", "Ge", "Ge", "Ge", "Ge", "Ge", "Ge", "Ge", "Ge", "Ge", "Ge", "Ge", "Ge", "Ge", "Ge", "Ge", "Ge", "Ge", "Ge", "Ge", "Ge", "Ge", "Ge", "Ge", "Ge", "Ge", "Ge", "Ge", "Ge", "Ge", "Ge", "Ge", "Ge", "Ge", "Ge", "Ge", "Ge", "Ge", "Ge", "Ge", "Ge", "Ge", "Ge", "Ge", "Ge", "Ge", "Ge", "Ge", "Ge", "Ge", "Ge", "Ge", "Ge", "Ge", "Ge", "Ge", "Ge", "Ge", "Ge", "Ge", "Ge", "Ge", "Ge", "Ge", "Ge", "Ge", "Ge", "Ge", "Ge", "Ge", "Ge", "Ge", "Ge", "Ge", "Ge", "Ge", "Ge", "Ge", "Ge", "Ge", "Ge", "Ge", "Hf", "Ge", "Ge", "Hf", "Ge", "Ge", "Ge", "Ge", "Ge", "Ge", "Hf", "Hf", "Hf", "Mo", "Mo", "Mo", "Mo", "Mo", "Mo", "Hf", "Hf", "Hf", "Mo", "Mo", "Mo", "Mo", "Mo", "Mo", "Hf", "Hf", "Hf", "Mo", "Mo", "Mo", "Mo", "Mo", "Mo", "Hf", "Hf", "Hf", "Mo", "Mo", "Mo", "Mo", "Mo", "Mo", "Hf", "Hf", "Hf", "Mo", "Mo", "Mo", "Mo", "Mo", "Mo", "Hf", "Hf", "Hf"], "cartesian_positions_angstrom": [[-5.646, -6.065, -16.19], [-7.737, -4.07, -16.177], [-3.609, -7.942, -16.098], [-1.705, -2.195, -16.09], [-9.668, -9.81, -16.049], [-3.686, -0.339, -16.052], [-2.677, -5.058, -15.343], [-6.675, -8.877, -15.218], [-6.693, -1.244, -15.193], [-5.75, -4.107, -14.477], [-7.642, -5.964, -14.4], [-9.529, -7.96, -14.245], [-3.777, -2.161, -14.258], [-3.645, -9.856, -14.159], [-1.662, -0.275, -14.147], [-4.546, -7.032, -13.468], [-8.781, -3.192, -13.418], [-8.685, -10.759, -13.295], [-3.788, -4.345, -12.854], [-9.714, -5.838, -12.843], [-5.734, -9.546, -12.526], [-7.621, -0.537, -12.497], [-7.381, -7.696, -12.577], [-5.888, -2.328, -12.492], [-2.642, -1.288, -12.055], [-10.613, -8.689, -12.048], [-6.443, -5.01, -11.908], [-1.536, -4.467, -10.667], [-3.737, -6.206, -10.698], [-3.912, -3.022, -10.508], [-7.987, -11.333, -10.184], [-5.908, -10.01, -10.063], [-7.925, -0.074, -10.052], [-10.048, -9.884, -9.966], [-7.812, -6.031, -9.886], [-5.579, -4.901, -9.28], [-2.064, -2.978, -8.184], [-3.956, -1.349, -8.043], [-4.082, -6.957, -8.153], [-8.086, -1.505, -8.076], [-5.948, -8.556, -8.054], [-10.118, -8.483, -7.971], [-5.972, -2.792, -8.008], [-8.025, -7.269, -7.872], [-10.033, -9.932, -6.02], [-6.02, -9.932, -6.02], [-6.02, -4.257, -6.02], [-2.007, -4.257, -6.02], [-8.027, -5.676, -6.02], [-4.013, -5.676, -6.02], [-8.027, -11.351, -6.02], [-4.013, -11.351, -6.02], [-8.027, -7.095, -4.013], [-4.013, -7.095, -4.013], [-4.013, -1.419, -4.013], [-8.027, -1.419, -4.013], [-6.02, -2.838, -4.013], [-2.007, -2.838, -4.013], [-6.02, -8.514, -4.013], [-10.033, -8.514, -4.013], [-6.02, -4.257, -2.007], [-2.007, -4.257, -2.007], [-6.02, -9.932, -2.007], [-10.033, -9.932, -2.007], [-8.027, -11.351, -2.007], [-4.013, -11.351, -2.007], [-4.013, -5.676, -2.007], [-8.027, -5.676, -2.007], [-4.013, -1.419, 0.0], [-8.027, -1.419, 0.0], [-4.013, -7.095, 0.0], [-8.027, -7.095, 0.0], [-6.02, -8.514, 0.0], [-10.033, -8.514, 0.0], [-2.007, -2.838, 0.0], [-6.02, -2.838, 0.0], [-6.02, -9.932, 2.007], [-10.033, -9.932, 2.007], [-2.007, -4.257, 2.007], [-6.02, -4.257, 2.007], [-4.013, -5.676, 2.007], [-8.027, -5.676, 2.007], [-4.013, -11.351, 2.007], [-8.027, -11.351, 2.007], [-4.013, -7.095, 4.013], [-8.027, -7.095, 4.013], [-8.027, -1.419, 4.013], [-4.013, -1.419, 4.013], [-2.007, -2.838, 4.013], [-6.02, -2.838, 4.013], [-10.033, -8.514, 4.013], [-6.02, -8.514, 4.013], [-2.007, -4.257, 6.02], [-6.02, -4.257, 6.02], [-10.033, -9.932, 6.02], [-6.02, -9.932, 6.02], [-4.013, -11.351, 6.02], [-8.027, -11.351, 6.02], [-8.027, -5.676, 6.02], [-4.013, -5.676, 6.02], [-5.988, -2.761, 7.963], [-2.033, -2.826, 7.996], [-3.955, -1.343, 8.062], [-8.047, -7.059, 8.009], [-8.061, -1.424, 8.077], [-10.01, -8.548, 8.01], [-3.976, -7.107, 8.025], [-6.028, -8.504, 8.11], [-5.924, -4.326, 9.849], [-9.889, -10.252, 9.824], [-8.168, -5.622, 10.007], [-7.678, -11.182, 10.077], [-2.099, -4.066, 10.121], [-3.95, -5.776, 10.151], [-7.525, -0.666, 10.372], [-6.383, -8.864, 10.606], [-3.504, -8.468, 10.931], [-5.113, -10.763, 11.841], [-9.167, -7.238, 11.998], [-6.368, -6.257, 11.954], [-5.392, -3.502, 12.109], [-2.047, -2.745, 12.378], [-4.249, -0.453, 12.456], [-10.01, -10.063, 12.606], [-8.211, -4.306, 12.755], [-4.612, -7.806, 13.106], [-7.219, -1.529, 13.221], [-3.294, -5.341, 13.384], [-7.192, -9.1, 13.435], [-2.161, -0.62, 14.028], [-4.118, -2.465, 14.097], [-10.289, -8.138, 14.254], [-4.13, -10.082, 14.157], [-8.29, -6.31, 14.32], [-6.241, -4.384, 14.355], [-9.22, -11.011, 15.164], [-1.223, -3.406, 15.194], [-5.37, -7.139, 15.413], [-0.194, -0.598, 16.003], [-4.23, -4.334, 16.04], [-6.226, -2.436, 16.023], [-2.249, -6.244, 16.096], [-6.195, -10.088, 16.05], [-8.237, -8.194, 16.098], [-3.224, -9.11, 16.944], [-7.275, -5.272, 17.019], [-3.208, -1.518, 16.884], [-8.245, -2.454, 17.865], [-8.245, -10.07, 17.869], [-4.208, -6.236, 17.926], [-6.219, -0.58, 17.851], [-6.244, -8.179, 17.933], [-2.219, -4.345, 17.875], [-5.224, -10.992, 18.77], [-9.251, -7.207, 18.809], [-5.22, -3.404, 18.782], [-2.223, -2.462, 19.686], [-10.247, -10.036, 19.694], [-6.22, -6.264, 19.722], [-4.219, -0.588, 19.684], [-4.225, -8.147, 19.717], [-8.235, -4.358, 19.71], [-7.233, -9.094, 20.631], [-3.219, -5.31, 20.63], [-7.233, -1.525, 20.587], [-4.212, -2.486, 21.503], [-4.224, -10.005, 21.53], [-8.226, -6.267, 21.543], [-2.22, -0.561, 21.498], [-10.251, -8.13, 21.548], [-6.232, -4.39, 21.525], [-9.251, -10.949, 22.432], [-5.229, -7.2, 22.509], [-1.202, -3.441, 22.429]]}}, {"contact_face": "(100)", "contact_strains_percent": [6.3, 0.3], "area_angstrom2": 91.1, "formula": "Ge104Hf28Mo42", "electron_barrier_eV": 0.2, "hole_barrier_eV": 0.46, "interface_energy_J_per_m2": 0.3, "rough_electron_barriers_at_the_semiconductors_upper_and_lower_faces_from_the_field_in_its_middle_eV": [0.12, 0.27], "depth_of_the_deepest_atom_whose_bonding_differs_from_the_bulks_angstrom": 4.0, "k_mesh": [6, 2, 1], "largest_force_eV_per_angstrom": 0.053, "relaxation_settled": true, "thickest_mixed_layer_angstrom": 2.3, "contact_atoms": 70, "contact_atoms_over_3.6_angstrom_from_the_semiconductors": 42, "structure_from_the_learned_potential": {"lattice_angstrom": [[0.0, 5.676, 0.0], [-16.053, 0.0, 0.0], [7.838, 2.764, 39.169]], "species": ["Mo", "Mo", "Mo", "Mo", "Mo", "Mo", "Hf", "Hf", "Hf", "Mo", "Mo", "Mo", "Mo", "Mo", "Mo", "Hf", "Hf", "Hf", "Ge", "Ge", "Ge", "Ge", "Ge", "Hf", "Ge", "Ge", "Ge", "Hf", "Ge", "Ge", "Ge", "Ge", "Ge", "Ge", "Ge", "Ge", "Ge", "Ge", "Ge", "Ge", "Ge", "Ge", "Ge", "Ge", "Ge", "Ge", "Ge", "Ge", "Ge", "Ge", "Ge", "Ge", "Ge", "Ge", "Ge", "Ge", "Ge", "Ge", "Ge", "Ge", "Ge", "Ge", "Ge", "Ge", "Ge", "Ge", "Ge", "Ge", "Ge", "Ge", "Ge", "Ge", "Ge", "Ge", "Ge", "Ge", "Ge", "Ge", "Ge", "Ge", "Ge", "Ge", "Ge", "Ge", "Ge", "Ge", "Ge", "Ge", "Ge", "Ge", "Ge", "Ge", "Ge", "Ge", "Ge", "Ge", "Ge", "Ge", "Ge", "Ge", "Ge", "Ge", "Ge", "Ge", "Ge", "Ge", "Ge", "Ge", "Ge", "Ge", "Ge", "Ge", "Ge", "Ge", "Hf", "Ge", "Ge", "Ge", "Ge", "Hf", "Ge", "Ge", "Ge", "Ge", "Ge", "Ge", "Hf", "Hf", "Hf", "Mo", "Mo", "Mo", "Mo", "Mo", "Mo", "Hf", "Hf", "Hf", "Mo", "Mo", "Mo", "Mo", "Mo", "Mo", "Hf", "Hf", "Hf", "Mo", "Mo", "Mo", "Mo", "Mo", "Mo", "Hf", "Hf", "Hf", "Mo", "Mo", "Mo", "Mo", "Mo", "Mo", "Hf", "Hf", "Hf", "Mo", "Mo", "Mo", "Mo", "Mo", "Mo", "Hf", "Hf", "Hf"], "cartesian_positions_angstrom": [[-6.387, 2.355, -15.971], [-6.378, 5.222, -15.961], [-11.728, 5.177, -15.987], [-1.033, 2.339, -15.978], [-1.046, 5.198, -15.974], [-11.729, 2.313, -15.974], [-14.398, 0.92, -15.254], [-9.069, 0.934, -15.116], [-3.719, 1.053, -15.072], [-7.727, 3.787, -14.163], [-15.799, 3.725, -14.174], [-5.04, 3.842, -14.109], [-13.005, 3.714, -14.136], [-10.397, 3.739, -14.054], [-2.396, 3.83, -14.076], [-1.051, 0.907, -13.335], [-6.415, 0.982, -13.287], [-11.697, 0.833, -13.298], [-14.417, 5.4, -12.845], [-14.405, 2.086, -12.754], [-3.739, 5.532, -12.594], [-9.051, 5.352, -12.549], [-8.969, 2.191, -12.52], [-3.757, 2.599, -11.916], [-6.366, 3.638, -11.866], [-1.068, 3.609, -11.8], [-11.81, 3.771, -11.713], [-14.499, 3.843, -10.778], [-10.401, 2.099, -10.448], [-7.672, 5.207, -10.423], [-5.94, 1.372, -10.228], [-11.932, 0.073, -10.15], [-14.15, 1.226, -10.104], [-3.973, 5.491, -10.071], [-2.087, 1.516, -10.039], [-0.31, 5.592, -10.016], [-6.064, 2.738, -8.1], [-11.973, 4.347, -8.057], [-8.0, 4.273, -8.098], [-10.012, 2.859, -8.087], [-13.988, 2.846, -8.064], [-2.018, 2.82, -7.977], [-0.029, 4.219, -7.98], [-4.049, 4.177, -7.986], [-14.047, 1.419, -6.02], [-10.033, 1.419, -6.02], [-6.02, 1.419, -6.02], [-2.007, 1.419, -6.02], [-12.04, 0.0, -6.02], [-8.027, 0.0, -6.02], [-4.013, 0.0, -6.02], [0.0, 0.0, -6.02], [-12.04, 4.257, -4.013], [-8.027, 4.257, -4.013], [-4.013, 4.257, -4.013], [0.0, 4.257, -4.013], [-10.033, 2.838, -4.013], [-6.02, 2.838, -4.013], [-2.007, 2.838, -4.013], [-14.047, 2.838, -4.013], [-10.033, 1.419, -2.007], [-6.02, 1.419, -2.007], [-2.007, 1.419, -2.007], [-14.047, 1.419, -2.007], [-8.027, 0.0, -2.007], [-4.013, 0.0, -2.007], [0.0, 0.0, -2.007], [-12.04, 0.0, -2.007], [-8.027, 4.257, 0.0], [-4.013, 4.257, 0.0], [0.0, 4.257, 0.0], [-12.04, 4.257, 0.0], [-6.02, 2.838, 0.0], [-2.007, 2.838, 0.0], [-14.047, 2.838, 0.0], [-10.033, 2.838, 0.0], [-6.02, 1.419, 2.007], [-2.007, 1.419, 2.007], [-14.047, 1.419, 2.007], [-10.033, 1.419, 2.007], [-4.013, 0.0, 2.007], [0.0, 0.0, 2.007], [-12.04, 0.0, 2.007], [-8.027, 0.0, 2.007], [-4.013, 4.257, 4.013], [0.0, 4.257, 4.013], [-12.04, 4.257, 4.013], [-8.027, 4.257, 4.013], [-2.007, 2.838, 4.013], [-14.047, 2.838, 4.013], [-10.033, 2.838, 4.013], [-6.02, 2.838, 4.013], [-2.007, 1.419, 6.02], [-14.047, 1.419, 6.02], [-10.033, 1.419, 6.02], [-6.02, 1.419, 6.02], [0.0, 0.0, 6.02], [-12.04, 0.0, 6.02], [-8.027, 0.0, 6.02], [-4.013, 0.0, 6.02], [-6.016, 2.941, 7.936], [-12.049, 4.121, 7.991], [-1.974, 2.956, 7.986], [-10.007, 2.734, 8.061], [-15.992, 4.288, 8.065], [-8.104, 4.268, 8.028], [-14.09, 2.716, 8.1], [-3.939, 4.433, 8.126], [-6.135, 1.423, 9.906], [-12.024, 5.459, 10.056], [-10.054, 1.375, 10.138], [-14.034, 1.309, 10.198], [-3.798, 0.398, 10.226], [-2.081, 2.137, 10.287], [-5.779, 4.278, 10.438], [-8.308, 5.314, 10.298], [-15.808, 5.18, 10.41], [-3.641, 3.462, 11.77], [-14.529, 3.569, 11.846], [-11.956, 2.453, 11.912], [-9.397, 3.648, 11.887], [-6.776, 2.222, 12.367], [-1.228, 5.213, 12.514], [-0.997, 2.059, 12.564], [-11.928, 5.404, 12.581], [-6.648, 5.414, 12.663], [-3.879, 0.651, 13.17], [-9.276, 0.91, 13.25], [-14.575, 0.876, 13.285], [-5.209, 3.638, 13.934], [-2.51, 3.587, 14.077], [-13.244, 3.733, 14.108], [-10.64, 3.743, 14.13], [-15.893, 3.701, 14.152], [-7.946, 3.732, 14.137], [-11.921, 0.956, 15.068], [-1.214, 0.813, 15.095], [-6.543, 0.929, 15.076], [-3.89, 2.241, 15.863], [-3.89, 5.097, 15.893], [-9.231, 2.286, 15.935], [-9.24, 5.166, 15.936], [-14.579, 5.133, 15.959], [-14.586, 2.257, 15.97], [-1.214, 3.674, 16.839], [-11.915, 3.737, 16.857], [-6.54, 3.727, 16.784], [-15.935, 0.853, 17.759], [-10.568, 0.892, 17.743], [-5.208, 0.857, 17.701], [-13.251, 0.884, 17.761], [-7.887, 0.877, 17.734], [-2.556, 0.836, 17.73], [-14.595, 3.708, 18.686], [-9.239, 3.718, 18.658], [-3.89, 3.686, 18.633], [-11.918, 5.142, 19.574], [-6.564, 5.114, 19.538], [-1.219, 5.104, 19.568], [-11.917, 2.305, 19.58], [-6.564, 2.274, 19.536], [-1.223, 2.269, 19.567], [-14.598, 0.874, 20.478], [-9.246, 0.874, 20.462], [-3.892, 0.847, 20.45], [-13.258, 3.733, 21.406], [-7.918, 3.69, 21.347], [-2.558, 3.686, 21.385], [-10.583, 3.726, 21.399], [-5.214, 3.68, 21.339], [-15.936, 3.701, 21.397], [-11.925, 0.909, 22.309], [-6.563, 0.847, 22.281], [-1.23, 0.858, 22.308]]}, "structure_relaxed_in_r2scan": {"lattice_angstrom": [[0.0, 5.676, 0.0], [-16.053, 0.0, 0.0], [7.845, 2.937, 39.126]], "species": ["Mo", "Mo", "Mo", "Mo", "Mo", "Mo", "Hf", "Hf", "Hf", "Mo", "Mo", "Mo", "Mo", "Mo", "Mo", "Hf", "Hf", "Hf", "Ge", "Ge", "Ge", "Ge", "Ge", "Hf", "Ge", "Ge", "Ge", "Hf", "Ge", "Ge", "Ge", "Ge", "Ge", "Ge", "Ge", "Ge", "Ge", "Ge", "Ge", "Ge", "Ge", "Ge", "Ge", "Ge", "Ge", "Ge", "Ge", "Ge", "Ge", "Ge", "Ge", "Ge", "Ge", "Ge", "Ge", "Ge", "Ge", "Ge", "Ge", "Ge", "Ge", "Ge", "Ge", "Ge", "Ge", "Ge", "Ge", "Ge", "Ge", "Ge", "Ge", "Ge", "Ge", "Ge", "Ge", "Ge", "Ge", "Ge", "Ge", "Ge", "Ge", "Ge", "Ge", "Ge", "Ge", "Ge", "Ge", "Ge", "Ge", "Ge", "Ge", "Ge", "Ge", "Ge", "Ge", "Ge", "Ge", "Ge", "Ge", "Ge", "Ge", "Ge", "Ge", "Ge", "Ge", "Ge", "Ge", "Ge", "Ge", "Ge", "Ge", "Ge", "Ge", "Ge", "Hf", "Ge", "Ge", "Ge", "Ge", "Hf", "Ge", "Ge", "Ge", "Ge", "Ge", "Ge", "Hf", "Hf", "Hf", "Mo", "Mo", "Mo", "Mo", "Mo", "Mo", "Hf", "Hf", "Hf", "Mo", "Mo", "Mo", "Mo", "Mo", "Mo", "Hf", "Hf", "Hf", "Mo", "Mo", "Mo", "Mo", "Mo", "Mo", "Hf", "Hf", "Hf", "Mo", "Mo", "Mo", "Mo", "Mo", "Mo", "Hf", "Hf", "Hf", "Mo", "Mo", "Mo", "Mo", "Mo", "Mo", "Hf", "Hf", "Hf"], "cartesian_positions_angstrom": [[-6.39, 2.163, -15.961], [-6.4, 5.014, -15.932], [-11.732, 5.033, -15.997], [-1.052, 2.164, -15.988], [-1.056, 5.017, -15.963], [-11.731, 2.178, -15.977], [-14.414, 0.787, -15.27], [-9.067, 0.773, -15.124], [-3.722, 0.824, -15.059], [-7.75, 3.607, -14.123], [-15.792, 3.539, -14.186], [-5.064, 3.615, -14.115], [-13.026, 3.56, -14.171], [-10.412, 3.606, -14.056], [-2.405, 3.593, -14.091], [-1.045, 0.695, -13.388], [-6.432, 0.797, -13.331], [-11.707, 0.702, -13.356], [-14.404, 5.27, -12.843], [-14.397, 1.946, -12.717], [-3.747, 5.269, -12.565], [-9.034, 5.206, -12.503], [-9.052, 2.018, -12.498], [-3.793, 2.245, -11.984], [-6.325, 3.47, -11.841], [-1.125, 3.418, -11.862], [-11.938, 3.685, -11.71], [-14.659, 3.752, -10.809], [-10.466, 2.068, -10.429], [-7.631, 5.084, -10.403], [-6.021, 1.347, -10.216], [-12.0, 0.034, -10.176], [-14.141, 1.263, -9.939], [-3.957, 5.593, -10.062], [-2.022, 1.541, -10.012], [-0.208, 5.682, -9.995], [-6.075, 2.732, -8.099], [-11.982, 4.346, -8.058], [-8.02, 4.238, -8.058], [-10.034, 2.839, -8.077], [-13.996, 2.864, -7.995], [-2.029, 2.849, -7.97], [-0.042, 4.242, -7.988], [-4.068, 4.196, -8.002], [-14.047, 1.419, -6.02], [-10.033, 1.419, -6.02], [-6.02, 1.419, -6.02], [-2.007, 1.419, -6.02], [-12.04, 0.0, -6.02], [-8.027, 0.0, -6.02], [-4.013, 0.0, -6.02], [0.0, 0.0, -6.02], [-12.04, 4.257, -4.013], [-8.027, 4.257, -4.013], [-4.013, 4.257, -4.013], [0.0, 4.257, -4.013], [-10.033, 2.838, -4.013], [-6.02, 2.838, -4.013], [-2.007, 2.838, -4.013], [-14.047, 2.838, -4.013], [-10.033, 1.419, -2.007], [-6.02, 1.419, -2.007], [-2.007, 1.419, -2.007], [-14.047, 1.419, -2.007], [-8.027, 0.0, -2.007], [-4.013, 0.0, -2.007], [0.0, 0.0, -2.007], [-12.04, 0.0, -2.007], [-8.027, 4.257, 0.0], [-4.013, 4.257, 0.0], [0.0, 4.257, 0.0], [-12.04, 4.257, 0.0], [-6.02, 2.838, 0.0], [-2.007, 2.838, 0.0], [-14.047, 2.838, 0.0], [-10.033, 2.838, 0.0], [-6.02, 1.419, 2.007], [-2.007, 1.419, 2.007], [-14.047, 1.419, 2.007], [-10.033, 1.419, 2.007], [-4.013, 0.0, 2.007], [0.0, 0.0, 2.007], [-12.04, 0.0, 2.007], [-8.027, 0.0, 2.007], [-4.013, 4.257, 4.013], [0.0, 4.257, 4.013], [-12.04, 4.257, 4.013], [-8.027, 4.257, 4.013], [-2.007, 2.838, 4.013], [-14.047, 2.838, 4.013], [-10.033, 2.838, 4.013], [-6.02, 2.838, 4.013], [-2.007, 1.419, 6.02], [-14.047, 1.419, 6.02], [-10.033, 1.419, 6.02], [-6.02, 1.419, 6.02], [0.0, 0.0, 6.02], [-12.04, 0.0, 6.02], [-8.027, 0.0, 6.02], [-4.013, 0.0, 6.02], [-5.983, 2.847, 7.993], [-12.039, 4.179, 8.028], [-1.969, 2.904, 8.002], [-10.0, 2.743, 8.065], [-16.015, 4.276, 8.037], [-8.081, 4.235, 7.988], [-14.086, 2.762, 8.076], [-3.91, 4.404, 8.08], [-6.081, 1.32, 9.967], [-12.088, 5.63, 10.065], [-9.991, 1.416, 10.169], [-14.154, 1.399, 10.188], [-3.716, 0.195, 10.134], [-2.306, 2.213, 10.346], [-5.996, 4.303, 10.309], [-8.535, 5.13, 10.26], [-15.77, 5.15, 10.374], [-3.751, 3.737, 11.696], [-14.493, 3.554, 11.821], [-12.012, 2.303, 11.95], [-9.52, 3.544, 11.865], [-6.667, 2.215, 12.35], [-1.15, 5.258, 12.485], [-1.097, 2.074, 12.508], [-11.962, 5.348, 12.56], [-6.746, 5.415, 12.578], [-3.909, 0.758, 13.236], [-9.299, 0.913, 13.304], [-14.616, 0.874, 13.324], [-5.236, 3.714, 13.904], [-2.584, 3.661, 14.018], [-13.275, 3.693, 14.101], [-10.679, 3.704, 14.115], [-15.93, 3.685, 14.104], [-7.97, 3.702, 14.103], [-11.948, 0.925, 15.049], [-1.238, 0.838, 15.084], [-6.554, 0.929, 15.05], [-3.894, 2.286, 15.83], [-3.906, 5.133, 15.866], [-9.252, 2.271, 15.909], [-9.26, 5.122, 15.884], [-14.614, 5.102, 15.917], [-14.611, 2.246, 15.951], [-1.232, 3.685, 16.799], [-11.937, 3.723, 16.845], [-6.548, 3.727, 16.764], [-15.942, 0.85, 17.739], [-10.59, 0.867, 17.725], [-5.222, 0.875, 17.68], [-13.264, 0.86, 17.743], [-7.906, 0.868, 17.706], [-2.559, 0.858, 17.711], [-14.604, 3.696, 18.624], [-9.247, 3.71, 18.596], [-3.891, 3.703, 18.563], [-11.931, 5.134, 19.549], [-6.577, 5.127, 19.494], [-1.222, 5.115, 19.53], [-11.924, 2.288, 19.548], [-6.573, 2.284, 19.494], [-1.219, 2.279, 19.528], [-14.599, 0.864, 20.48], [-9.257, 0.871, 20.449], [-3.891, 0.862, 20.432], [-13.264, 3.704, 21.36], [-7.925, 3.696, 21.294], [-2.553, 3.699, 21.334], [-10.604, 3.709, 21.345], [-5.22, 3.698, 21.281], [-15.938, 3.696, 21.351], [-11.925, 0.887, 22.266], [-6.57, 0.863, 22.204], [-1.228, 0.864, 22.277]]}}], "notes_on_the_results": {"notes": ["at electron barriers under 0.28 eV the Fermi level is inside r²SCAN's own conduction band, whose electrons may hold the barrier up", "in all of its cells the two crystals have mixed, so the interface isn't abrupt: the barrier there is that of the mixed layer found, and not of the contact's own crystal and face, and the interface energy includes the heat of that reaction, as far as this thin cell and short search let it go", "the search could add or remove atoms at the chemical potentials given, as if from a reservoir, and the interface energy includes what that gained; had the two crystals been their only source, with pure elements left over, the same cells would give 0.47 J/m², or less if those elements reacted in turn"]}, "run_times": ["structure search with the learned potential PET-MAD, 3 runs (82 to 174 atoms): 361 to 1,113 s each on 16 vCPUs (AMD EPYC).", "r²SCAN relaxation in our DFT code, 2 runs (174 atoms): 381 to 1,057 s each on 16 vCPUs (AMD EPYC, Intel Xeon).", "r²SCAN single point in our DFT code (174 atoms): 493 s on 60 vCPUs (AMD EPYC).", "r²SCAN single point in our DFT code (174 atoms): 214 s on 60 vCPUs (AMD EPYC)."]}